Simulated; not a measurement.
{"material": "amorphous SiO₂/largely crystalline HfO₂ with an oxide layer of 75% La and 25% Tl", "family": "dipole layers between amorphous silica and largely crystalline hafnia", "design": {"dopant": "Tl", "codopant": "La", "share": 75}, "added_cations_1e14_per_cm2": {"La": 5.44, "Tl": 1.81}, "method": "Learned potentials made this structure. NEP89 quenched the two films, and PET-MAD relaxed them, and then, with every mass set to 25 u, melted the middle of the stack at 5000 K, held it at 3200 K for 4.5 ps, cooled it to 1400 K in 9 ps and then to 100 K, and relaxed it. r²SCAN at 500 eV (PAW, Γ point, dipole correction) then relaxed it for up to 12 steps, towards 0.12 eV/Å. Atoms tagged 0 stayed where the potentials put them, and those tagged 2 moved as one body. The undoped stacks' and crystalline oxides' values were calculated beforehand in the DFT code, with the same PAW files. A threshold shift is the vacuum step of a blank, which is the same stack with a layer of HfO₂, less this stack's.", "check_against_measurements": "This method missed its check: for six elements, differences between mean shifts were 0.32 V off, where 0.25 was allowed and predicting no change gives 0.44. That supports a large change's direction, and not its size. The other quantities are unchecked. No measured shift was compared for Tl.", "limits": "There is no silicon channel, gate metal or fixed charge, and the layer was put at the interface by hand. The potentials have no explicit long-range electrostatics. PET-MAD's energies favour large dipoles more than r²SCAN's do, so it probably exaggerates differences between layers. The slab's free faces can set its gap. The melt's height is fixed by an assumed volume for each oxide, which the added thickness mostly repeats.", "note": "This is one small glass. Its step scatters from glass to glass by 0.6 to 1.2 V, depending on the layer, so only the mean of many is a prediction. A state's shares are as the DFT code divides it among the atoms, and another division would give other shares.", "zero_of_the_shifts": "The blank only adds HfO₂ to HfO₂, which should shift nothing, yet its vacuum step lies 0.26 ± 0.05 V from that of the stack with no layer, for an unknown cause. So the zero of these shifts is unsure by about that much, and those from the blank were mostly more negative than the measured ones.", "threshold_shift_of_all_cells_V": {"mean": -0.825, "standard_error": 0.069, "cells": 127, "mean_from_the_stack_with_no_layer": -0.556}, "r2SCAN": {"vacuum_step_hafnia_less_silica_eV": -1.256, "slab_gap_eV": 4.029, "highest_filled_state_shares": {"O": 0.72, "Si": 0.0, "Hf": 0.04, "La": 0.01, "Tl": 0.22}, "lowest_empty_state_shares": {"O": 0.37, "Si": 0.02, "Hf": 0.23, "La": 0.15, "Tl": 0.22}, "threshold_shift_V": -0.021, "largest_force_left_eV_per_angstrom": 0.095, "dopants": {"La": {"effective_coordination_number": 5.42, "oxygen_bond_angstrom": 2.426, "share_of_its_oxygens_on_Si": 0.37, "share_of_its_oxygens_on_Hf": 0.73}, "Tl": {"effective_coordination_number": 3.66, "oxygen_bond_angstrom": 2.679, "share_of_its_oxygens_on_Si": 0.5, "share_of_its_oxygens_on_Hf": 0.75}}, "Si_O_Si_bridges": 41, "oxygens_on_one_Si": 14, "O_O_bonds": 0}, "structure_from_the_learned_potentials": {"cell_angstrom": [10.5, 10.5, 30.0], "elements": "O O O O O O Si O Si Si Si O O O O O Si Si Si O O O O O O Si Si Si O O O Si O O O O Si O O O O Si O O O O Si Si O O Si Si O O Si O O O O O Si Si Si Si O O O Si O O O Si O O Hf O O Hf Hf Hf O O O Hf O O O O Hf O O O Hf O O Hf O O O O Hf O Hf O O Hf O O O O O O Hf Hf Hf O Hf Hf O O O Hf Hf O Hf O O O Hf O Hf O O O O O O O O Hf Hf O O Hf O La La O O O O La La La O O Tl Tl O La O O", "tags": "010001100100101110101101100111011110100001101111011100001100000110101010222211121121122122122121222111221222211122111111122211121211212121222211111111111111111111", "positions_angstrom": [[2.609, 7.785, 8.487], [9.592, 7.986, 15.262], [5.663, 5.964, 8.704], [4.306, 8.141, 6.539], [8.296, 1.01, 6.375], [0.884, 7.757, 13.31], [7.688, 0.016, 11.385], [8.242, 5.737, 7.699], [5.286, 4.387, 8.638], [6.142, 9.683, 17.093], [10.488, 8.053, 6.653], [6.395, 3.799, 7.628], [2.671, 2.029, 12.201], [2.153, 3.563, 5.919], [5.588, 3.751, 10.09], [1.342, 7.761, 10.786], [5.665, 3.895, 11.689], [8.825, 5.439, 6.212], [1.24, 7.232, 9.265], [3.838, 4.085, 7.976], [3.956, 1.245, 9.857], [4.415, 4.956, 12.062], [0.274, 1.742, 6.208], [8.724, 9.01, 19.646], [3.369, 7.322, 12.468], [6.728, 1.001, 6.706], [0.624, 3.317, 6.453], [1.777, 7.033, 12.182], [7.823, 6.781, 9.986], [8.999, 0.81, 10.845], [6.477, 1.127, 8.333], [5.34, 0.506, 9.365], [7.338, 0.455, 12.932], [6.279, 0.249, 10.644], [5.532, 2.385, 12.254], [6.797, 8.0, 7.723], [0.921, 3.995, 9.526], [1.538, 8.068, 6.135], [9.853, 0.628, 8.403], [2.889, 5.972, 6.463], [6.051, 10.086, 6.282], [4.772, 6.547, 12.537], [1.253, 0.925, 10.198], [4.785, 4.361, 5.559], [0.579, 5.774, 15.076], [2.306, 3.346, 10.046], [2.59, 1.817, 10.605], [10.197, 1.339, 9.862], [9.567, 6.902, 5.915], [10.219, 3.004, 10.158], [7.503, 7.394, 11.454], [0.56, 7.415, 14.861], [9.976, 4.324, 5.883], [4.895, 9.647, 8.603], [7.15, 6.618, 8.516], [6.222, 2.207, 5.722], [5.403, 6.44, 14.026], [0.987, 5.621, 9.534], [7.487, 4.775, 5.45], [0.604, 3.731, 8.007], [3.409, 4.463, 6.442], [5.507, 8.925, 7.285], [6.265, 3.812, 6.008], [6.281, 1.586, 13.473], [5.859, 7.311, 11.612], [0.049, 7.833, 8.304], [8.33, 6.62, 18.655], [2.859, 7.511, 6.903], [1.623, 8.101, 15.858], [9.984, 9.557, 6.304], [7.98, 8.948, 11.406], [9.77, 0.587, 6.796], [8.858, 3.582, 22.536], [1.865, 8.833, 22.543], [7.108, 10.247, 23.022], [3.608, 1.187, 24.55], [0.323, 7.56, 20.524], [6.44, 4.689, 14.608], [1.833, 9.129, 20.312], [5.36, 2.334, 24.124], [0.158, 4.83, 20.894], [5.134, 1.018, 14.454], [3.613, 8.878, 24.502], [0.956, 4.837, 16.85], [6.636, 3.693, 16.538], [1.861, 6.111, 22.734], [7.111, 6.438, 24.546], [10.446, 2.231, 20.261], [7.109, 4.997, 23.02], [1.86, 3.583, 22.539], [7.613, 5.066, 20.841], [5.363, 3.58, 22.537], [3.609, 10.246, 23.025], [6.826, 10.366, 20.873], [8.859, 8.831, 22.54], [8.946, 3.724, 20.215], [0.111, 6.437, 24.548], [5.358, 0.86, 22.736], [7.11, 1.188, 24.546], [9.534, 0.547, 18.085], [1.748, 3.064, 20.507], [3.745, 2.67, 17.178], [8.859, 2.334, 24.121], [3.611, 3.629, 24.496], [3.357, 2.253, 19.825], [1.862, 7.582, 24.126], [1.86, 0.861, 22.735], [0.109, 1.189, 24.548], [3.612, 6.436, 24.546], [1.628, 4.108, 18.752], [4.673, 3.815, 14.713], [3.67, 9.99, 20.896], [0.11, 10.248, 23.024], [3.61, 4.997, 23.02], [8.553, 7.218, 20.539], [0.688, 6.435, 18.066], [6.942, 5.292, 17.935], [3.846, 4.281, 18.435], [1.62, 9.44, 18.401], [7.634, 9.125, 16.817], [7.27, 6.0, 15.934], [5.361, 7.583, 24.122], [1.86, 2.334, 24.124], [0.109, 8.879, 24.499], [5.477, 8.958, 20.429], [6.642, 7.478, 20.743], [2.878, 5.228, 16.763], [8.86, 0.858, 22.734], [1.508, 6.09, 19.88], [5.358, 8.831, 22.537], [5.266, 2.252, 16.061], [5.037, 5.989, 17.978], [5.361, 6.109, 22.731], [0.255, 10.271, 20.957], [7.107, 8.88, 24.496], [5.234, 8.943, 15.962], [7.11, 3.631, 24.498], [7.159, 2.595, 14.43], [0.107, 3.63, 24.495], [0.11, 4.998, 23.021], [8.86, 7.583, 24.125], [8.861, 6.11, 22.734], [7.845, 2.081, 19.998], [9.09, 0.447, 20.004], [8.778, 4.043, 18.233], [5.549, 2.056, 20.447], [2.627, 3.809, 13.51], [1.578, 5.43, 12.29], [3.115, 4.832, 20.595], [5.736, 3.795, 18.987], [0.27, 3.083, 16.141], [9.861, 8.503, 17.63], [7.291, 8.061, 14.73], [8.725, 2.246, 16.776], [6.273, 0.831, 17.118], [2.978, 7.484, 19.733], [9.552, 4.714, 12.872], [1.813, 0.855, 16.754], [6.865, 4.546, 12.526], [3.455, 7.722, 17.196], [8.21, 6.822, 12.771], [5.354, 9.253, 18.465]]}, "structure_after_r2SCAN": {"cell_angstrom": [10.5, 10.5, 30.0], "elements": "O O O O O O Si O Si Si Si O O O O O Si Si Si O O O O O O Si Si Si O O O Si O O O O Si O O O O Si O O O O Si Si O O Si Si O O Si O O O O O Si Si Si Si O O O Si O O O Si O O Hf O O Hf Hf Hf O O O Hf O O O O Hf O O O Hf O O Hf O O O O Hf O Hf O O Hf O O O O O O Hf Hf Hf O Hf Hf O O O Hf Hf O Hf O O O Hf O Hf O O O O O O O O Hf Hf O O Hf O La La O O O O La La La O O Tl Tl O La O O", "tags": "010001100100101110101101100111011110100001101111011100001100000110101010222211121121122122122121222111221222211122111111122211121211212121222211111111111111111111", "positions_angstrom": [[2.609, 7.785, 8.487], [9.601, 8.157, 15.221], [5.663, 5.964, 8.704], [4.306, 8.141, 6.539], [8.296, 1.01, 6.375], [0.948, 7.873, 13.306], [7.671, 0.047, 11.381], [8.242, 5.737, 7.699], [5.286, 4.387, 8.638], [6.139, 9.788, 17.1], [10.488, 8.053, 6.653], [6.395, 3.799, 7.628], [2.703, 1.992, 12.179], [2.153, 3.563, 5.919], [5.601, 3.749, 10.082], [1.325, 7.786, 10.777], [5.694, 3.932, 11.678], [8.825, 5.439, 6.212], [1.241, 7.237, 9.266], [3.838, 4.085, 7.976], [3.943, 1.26, 9.81], [4.442, 5.005, 12.02], [0.274, 1.742, 6.208], [8.718, 9.098, 19.639], [3.402, 7.387, 12.406], [6.728, 1.001, 6.706], [0.624, 3.317, 6.453], [1.802, 7.101, 12.181], [7.838, 6.79, 9.977], [8.976, 0.848, 10.84], [6.477, 1.127, 8.333], [5.333, 0.511, 9.36], [7.317, 0.478, 12.932], [6.257, 0.267, 10.649], [5.55, 2.427, 12.253], [6.797, 8.0, 7.723], [0.915, 4.0, 9.527], [1.538, 8.068, 6.135], [9.853, 0.628, 8.403], [2.889, 5.972, 6.463], [6.051, 10.086, 6.282], [4.793, 6.592, 12.495], [1.237, 0.933, 10.192], [4.785, 4.361, 5.559], [0.564, 5.938, 15.102], [2.294, 3.351, 10.062], [2.586, 1.809, 10.588], [10.184, 1.354, 9.859], [9.567, 6.902, 5.915], [10.21, 3.016, 10.148], [7.523, 7.431, 11.436], [0.574, 7.571, 14.857], [9.976, 4.324, 5.883], [4.895, 9.647, 8.603], [7.15, 6.618, 8.516], [6.222, 2.207, 5.722], [5.413, 6.493, 13.988], [0.998, 5.625, 9.531], [7.487, 4.775, 5.45], [0.604, 3.731, 8.007], [3.409, 4.463, 6.442], [5.507, 8.925, 7.285], [6.265, 3.812, 6.008], [6.283, 1.633, 13.483], [5.882, 7.36, 11.578], [0.049, 7.833, 8.304], [8.296, 6.72, 18.641], [2.859, 7.511, 6.903], [1.619, 8.262, 15.867], [9.984, 9.557, 6.304], [7.99, 8.986, 11.369], [9.77, 0.587, 6.796], [8.824, 3.657, 22.534], [1.831, 8.908, 22.541], [7.074, 10.322, 23.019], [3.574, 1.262, 24.548], [0.312, 7.653, 20.532], [6.444, 4.754, 14.589], [1.82, 9.227, 20.319], [5.326, 2.409, 24.122], [0.127, 4.921, 20.887], [5.137, 1.086, 14.472], [3.579, 8.953, 24.499], [0.97, 4.967, 16.847], [6.611, 3.78, 16.516], [1.827, 6.186, 22.731], [7.077, 6.512, 24.544], [10.414, 2.319, 20.27], [7.076, 5.072, 23.018], [1.826, 3.658, 22.537], [7.583, 5.144, 20.838], [5.329, 3.655, 22.535], [3.575, 10.321, 23.023], [6.773, 10.413, 20.874], [8.826, 8.906, 22.538], [8.904, 3.798, 20.23], [0.077, 6.512, 24.546], [5.324, 0.934, 22.734], [7.076, 1.263, 24.544], [9.529, 0.657, 18.094], [1.702, 3.172, 20.499], [3.714, 2.786, 17.161], [8.825, 2.409, 24.119], [3.577, 3.704, 24.493], [3.306, 2.359, 19.816], [1.828, 7.657, 24.124], [1.826, 0.936, 22.733], [0.075, 1.264, 24.546], [3.578, 6.51, 24.544], [1.603, 4.219, 18.743], [4.67, 3.882, 14.675], [3.654, 10.085, 20.898], [0.076, 10.323, 23.022], [3.576, 5.072, 23.018], [8.545, 7.304, 20.524], [0.662, 6.553, 18.064], [6.93, 5.376, 17.927], [3.837, 4.385, 18.449], [1.624, 9.573, 18.419], [7.643, 9.29, 16.775], [7.267, 6.084, 15.916], [5.327, 7.658, 24.12], [1.826, 2.409, 24.122], [0.075, 8.954, 24.497], [5.438, 8.988, 20.438], [6.657, 7.57, 20.803], [2.89, 5.372, 16.793], [8.826, 0.933, 22.731], [1.483, 6.192, 19.876], [5.324, 8.906, 22.535], [5.239, 2.349, 16.071], [5.044, 6.088, 18.025], [5.327, 6.184, 22.729], [0.233, 10.356, 20.954], [7.074, 8.955, 24.494], [5.231, 9.028, 15.982], [7.076, 3.706, 24.496], [7.166, 2.652, 14.42], [0.073, 3.705, 24.493], [0.076, 5.073, 23.019], [8.827, 7.658, 24.122], [8.827, 6.185, 22.732], [7.807, 2.148, 20.051], [9.068, 0.533, 20.009], [8.719, 4.109, 18.25], [5.501, 2.083, 20.425], [2.644, 3.804, 13.448], [1.6, 5.5, 12.318], [3.079, 4.933, 20.603], [5.712, 3.848, 18.969], [0.246, 3.233, 16.13], [9.863, 8.631, 17.621], [7.29, 8.143, 14.727], [8.722, 2.337, 16.753], [6.217, 0.933, 17.154], [2.967, 7.583, 19.734], [9.578, 4.817, 12.93], [1.794, 0.933, 16.73], [6.89, 4.593, 12.508], [3.457, 7.843, 17.218], [8.229, 6.878, 12.762], [5.378, 9.335, 18.478]]}, "run_times": ["melt and quench of 2 cells with the learned potential PET-MAD, 64 runs (162 atoms): 4,202 to 8,250 s each on 4 vCPUs (AMD EPYC).", "r²SCAN relaxation, 127 runs (162 atoms): 141 to 1,299 s each on 16 vCPUs (AMD EPYC, Intel Xeon).", "HSE06 single point, 4 runs (162 atoms): 503 to 770 s each on 16 vCPUs (AMD EPYC, Intel Xeon)."]}